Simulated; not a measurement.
{"formula": "AgZnGaSe3", "space_group": "Cm", "property": "Seebeck coefficient against doping and temperature", "of": {"carriers": "electrons"}, "method": {"name": "Boltzmann equation at a constant relaxation time, on HSE06's bands with spin–orbit coupling, as our own script fitted them to its levels and r²SCAN's", "program": "The DFT code and BoltzTraP2 26.3.1", "known_error": "In our tests on 16 doped crystals with gaps under 1 eV in r²SCAN, it missed 66 measured coefficients by 20 μV/K in the median, and nine in ten by under 70."}, "notes": ["BoltzTraP2 interpolated the bands from 481 k-points that symmetry leaves distinct, and misses further points near the edges by about 1 meV.", "Each mass is that of one parabolic band with as many electrons and the same conductivity or Seebeck coefficient.", "The values without an axis are for grains of all orientations side by side. In so low a symmetry the axes are the conductivity's principal ones, which are found anew at each doping and temperature.", "While one sign of carrier conducts, the coefficient depends on how the relaxation time changes with energy, and not on its length. The second set of values has scattering in proportion to the density of states, which in doped crystals missed measurements by more, nearly always falling short, and sometimes had the wrong sign.", "The highest power factor is sought among the dopings of 10¹⁷ to 10²¹ per cm³ that give the coefficient the carriers' own sign, and leave the Fermi level within 0.5 eV of the gap.", "Doping only moves the Fermi level in the static crystal's bands, which is crude at 10²¹ per cm³. Phonon drag and polarons are left out, and whether the crystal can be so doped or so heated isn't calculated.", "The remaining notes are on the crystal's structure and ground state.", "r²SCAN+rVV10 puts Cu's and Ag's filled d levels too high, so such a compound's gap is typically 0.6 to 1.1 eV too narrow, and can close."], "caution": "Some of these results are doubtful; see the notes after them.", "structure": {"cell": {"a": 13.524, "b": 3.984, "c": 5.9, "beta": 116.03}, "sites": [["Ag", "2a", 0, 0, 0], ["Zn", "2a", 0.3318, 0, 0.345], ["Ga", "2a", 0.6635, 0, 0.6589], ["Se", "2a", 0.1752, 0, 0.9169], ["Se", "2a", 0.4972, 0, 0.2873], ["Se", "2a", 0.8212, 0, 0.5713]], "relaxed_in": "r²SCAN+rVV10", "starting_structure": "a calculated one, made by putting other elements into a structure from the Materials Project or the Crystallography Open Database and relaxing it with the learned potential PET-OMat"}, "values": {"net_doping_per_cm3": [1e+18, 1e+19, 1e+20, 1e+21], "seebeck_coefficient_microvolt_per_K": {"300 K": [-232, -82, -23, null], "600 K": [-323, -146, -47, null], "900 K": [-380, -195, -74, null]}, "seebeck_coefficient_with_scattering_by_density_of_states_microvolt_per_K": {"300 K": [-182, -47, -3, null], "600 K": [-265, -94, -7, null], "900 K": [-316, -134, -13, null]}, "seebeck_coefficient_by_axis_microvolt_per_K": {"best conducting": {"300 K": [-233, -82, -25, null], "600 K": [-324, -148, -52, null], "900 K": [-383, -199, -85, null]}, "second": {"300 K": [-232, -82, -23, null], "600 K": [-323, -146, -46, null], "900 K": [-380, -195, -70, null]}, "third": {"300 K": [-231, -80, -20, null], "600 K": [-320, -143, -39, null], "900 K": [-375, -189, -59, null]}}, "conductivity_over_relaxation_time_1e18_per_ohm_m_s": {"300 K": [0.21, 1.9, 13, null], "600 K": [0.19, 1.8, 12, null], "900 K": [0.18, 1.7, 12, null]}, "conductivity_over_relaxation_time_by_axis_1e18_per_ohm_m_s": {"best conducting": {"300 K": [0.24, 2.2, 16, null], "600 K": [0.22, 2.1, 15, null], "900 K": [0.21, 2.0, 15, null]}, "second": {"300 K": [0.2, 1.8, 12, null], "600 K": [0.19, 1.7, 12, null], "900 K": [0.17, 1.6, 12, null]}, "third": {"300 K": [0.19, 1.7, 10, null], "600 K": [0.17, 1.6, 9.8, null], "900 K": [0.15, 1.4, 9.3, null]}}, "undoped_seebeck_coefficient_microvolt_per_K": {"900 K": -405}, "undoped_seebeck_coefficient_with_scattering_by_density_of_states_microvolt_per_K": {"900 K": -608}, "undoped_seebeck_coefficient_by_axis_microvolt_per_K": {"best conducting": {"900 K": -176}, "second": {"900 K": -571}, "third": {"900 K": -648}}, "undoped_conductivity_over_relaxation_time_1e18_per_ohm_m_s": {"900 K": 0.0064}, "undoped_conductivity_over_relaxation_time_by_axis_1e18_per_ohm_m_s": {"best conducting": {"900 K": 0.009}, "second": {"900 K": 0.0055}, "third": {"900 K": 0.0047}}, "undoped_carriers_of_each_sign_per_cm3": {"900 K": 3e+16}, "fermi_level_above_the_conduction_band_bottom_eV": {"300 K": [0.01, 0.12, 0.46, null], "600 K": [-0.06, 0.1, 0.45, null], "900 K": [-0.15, 0.06, 0.43, null]}, "conductivity_mass_in_electron_masses": {"300 K": [0.13, 0.15, 0.22, null], "600 K": [0.15, 0.16, 0.23, null], "900 K": [0.16, 0.17, 0.24, null]}, "seebeck_mass_in_electron_masses": {"300 K": [0.13, 0.13, 0.16, null], "600 K": [0.13, 0.14, 0.17, null], "900 K": [0.14, 0.14, 0.18, null]}, "highest_power_factor_over_relaxation_time_1e10_W_per_m_K2_s": {"300 K": 1.4, "600 K": 3.8, "900 K": 6.9}, "doping_at_that_power_factor_per_cm3": {"300 K": 4e+18, "600 K": 1e+19, "900 K": 3e+19}, "seebeck_coefficient_at_that_power_factor_microvolt_per_K": {"300 K": -137, "600 K": -136, "900 K": -132}, "gap_of_these_bands_eV": 1.14}, "ground_state": {"method": "r²SCAN+rVV10", "program": "dft", "energy_above_hull_meV_per_atom": 21, "magnetic_order": "none"}, "notes_on_the_results": {"notes": ["The bands are r²SCAN's, corrected by a fit to HSE06's own levels at 45 k-points. Near the edges the fit misses a point that is left out of it by about 1 meV, on average.", "The bands have a gap of 1.14 eV, against a gap of 0.58 eV in r²SCAN with spin–orbit coupling.", "Within 0.3 eV of their bottom, the conduction bands have minima at Γ (one valley).", "The undoped values hang on the gap, and the coefficient above all on the assumption that electrons and holes have the same relaxation time. At 900 K they hold only for a perfect crystal, since a real one's defects can outnumber so few carriers. At 300 and 600 K the gap is too wide for the sums to give them.", "A null Seebeck coefficient at one doping is where the Fermi level would lie over 0.5 eV beyond the gap, which wasn't calculated."]}, "run_times": {"this_property": ["r²SCAN single point, 2 runs (6 atoms): 28 s (64 k-points) and 31 s (315 k-points) on 4 vCPUs (Intel Xeon).", "r²SCAN single point with band energies, 2 runs (6 atoms, 160 k-points): 16 s (bands at 10 k-points) and 19 s (bands at 283 k-points) on 4 vCPUs.", "r²SCAN+SOC single point with band energies, 6 runs (6 atoms, 135 k-points): from 16 s (bands at 85 k-points) to 31 s (bands at 13 k-points) on 16 vCPUs, summing to 2.3 min.", "Gaussian-process model of a hybrid's correction to the bands, 3 runs: 2 s each on 4 vCPUs (AMD EPYC), summing to 6 s.", "HSE06+SOC single point with band energies, 2 runs (6 atoms, 36 k-points, light settings): 78 s (bands at 18 k-points) and 2.5 min (bands at 14 k-points) on 16 vCPUs (AMD EPYC).", "BoltzTraP2, band interpolation and Boltzmann transport (6 atoms, 8 bands, 481 irreducible k-points): 10 s on 4 vCPUs (AMD EPYC).", "BoltzTraP2, band interpolation and search for valleys (6 atoms, 8 bands, 481 irreducible k-points): 8 s on 4 vCPUs (AMD EPYC).", "Together these used 1.8 vCPU-hours."]}}